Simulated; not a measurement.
{"formula": "YCo2AlC", "space_group": "Cmcm", "property": "plasma frequency and Fermi velocity", "method": {"name": "r²SCAN", "program": "The DFT code and BoltzTraP2 26.3.1", "known_error": "In our tests on 28 metals, its plasma frequencies missed the measured ones by 13% in the median and were mostly too high, most of all in the magnets Fe and FeSn, at 1.7 and 2.6 times the measured."}, "notes": ["BoltzTraP2 interpolated the bands from 1777 irreducible k-points. The sums over the Fermi surface are at 300 K, without spin–orbit coupling. The plasma frequency is Drude's, unscreened. All electrons are taken to have one mean free path λ, which isn't calculated. Correlations that make electrons heavier are left out.", "The remaining notes are on the crystal's structure and ground state.", "r²SCAN puts the magnetic metals Cr, Fe and Co too low in energy beside many of their compounds, so one that has been made can seem unstable, most of all where that element is among its competing phases."], "structure": {"cell": {"a": 3.81, "b": 10.537, "c": 6.772}, "sites": [["Y", "4c", 0, 0.4459, 0.25], ["Co", "8f", 0, 0.16, 0.0594], ["Al", "4c", 0, 0.7259, 0.25], ["C", "4a", 0, 0, 0]], "relaxed_in": "r²SCAN", "starting_structure": "a calculated one from the Alexandria database"}, "values": {"plasma_frequency_eV": 3.21, "rms_fermi_velocity_1e5_m_per_s": 3.25, "resistivity_times_mean_free_path_1e-16_ohm_m2": 16.4, "lowest_plasma_frequency_eV": 2.82, "highest_plasma_frequency_eV": 3.68, "resistivity_times_mean_free_path_along_best_axis_1e-16_ohm_m2": 12.6, "resistivity_times_mean_free_path_along_worst_axis_1e-16_ohm_m2": 22.8}, "ground_state": {"method": "r²SCAN", "program": "dft", "energy_above_hull_meV_per_atom": 95, "magnetic_order": "none"}, "notes_on_the_results": {"notes": ["The plasma frequency is 3.68 eV along c, 3.09 along b and 2.82 along a, with a root mean square of 3.21. On their own k-mesh, these sums have 0.51 states per eV and atom at the Fermi level.", "The resistivity times λ is 12.6 × 10⁻¹⁶ Ω m² along c, 16.8 along b and 22.8 along a, with a harmonic mean of 16.4."]}, "run_times": {"this_property": ["r²SCAN single point with band energies (10 atoms, 320 k-points, bands at 102 k-points): 16 s on 4 vCPUs (AMD EPYC).", "r²SCAN single point with band energies, 7 runs (10 atoms, 320 k-points): from 11 s (bands at 264 k-points) to 16 s (bands at 888 k-points) on 16 vCPUs (AMD EPYC), summing to 92 s.", "BoltzTraP2, band interpolation and Boltzmann transport, 4 runs (10 atoms, 6 bands): from 3 s (102 irreducible k-points) to 17 s (1,777 irreducible k-points) on 4 vCPUs (AMD EPYC), summing to 28 s.", "Together these used 27 vCPU-minutes."]}}